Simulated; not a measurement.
{"defect": "interstitial O", "place": "1.5 Å into the amorphous Si₃N₄ from interface 2, Si₃N₄ under SiO₂", "stack": "SiO₂ on Si₃N₄", "series": ["interstitial O in a stack of SiO₂ on Si₃N₄, by its depth at interface 2, Si₃N₄ under SiO₂"], "model": "The clean cell has 264 atoms and is 11.3 × 11.3 Å in the plane. It repeats 14 Å of amorphous Si₃N₄ and 12 Å of amorphous SiO₂, with no vacuum. The two glasses are one small, fully bonded network, of about 2.8 g/cm³ in the nitride and 2.3 in the oxide. 7% of the nitride's atoms are H, which its band edges and permittivity leave out. The cell is one of 48 networks that were annealed by switching bonds under a model of springs, with 11 H atoms on chosen sorts of site. The learned potential PET-MAD relaxed the lowest, and r²SCAN chose among eight for a low energy, a clean gap and a usual density. The cell was aged until 47 anneals and pushes with PET-MAD proposed nothing that r²SCAN put 0.01 eV lower. r²SCAN then relaxed its atoms and its period. A real interface has many local structures, and this is only one.", "method": "Plane-wave PAW DFT in our DFT code, with waves that fade out about a cutoff of 510 eV and end at 561, the one k-point (¼, ¼, ¼) and 0.01 eV of Gaussian smearing. The meta-GGA r²SCAN and the screened hybrid HSE06 each relaxed all the atoms, at a fixed lattice. The learned potential PET-MAD, which knows no charge, relaxed 76 starts near this site and proposed 30 forms. Rough neutral single points, and then the relaxed states' orbitals, suggested which charges could be stable with the Fermi level between about -1.6 and 5.1 eV on HSE06's scale below. No charge past ±4 was tried, nor past ±2 in a cell that differs from the clean one only by an O atom or an added H. r²SCAN relaxed the likeliest forms, and some that were built by rule, with the charge +2, +1, 0, −1 or −2. In each charge that it held, it also relaxed any new form among the lowest two that another learned potential found from those forms and 32 or more distortions. That search had two rounds, whose starts and forms are counted together, repeats included. The second had more and other distortions, and handed up to twice as many forms to r²SCAN. HSE06 relaxed the lowest of them and further starts, with the charge +2, +1, 0, −1 or −2. Each charge's lowest state was then solved again, in every functional, with a free spin and a search for lower electronic states. A charge counts only if it stays at the defect. Its periodic images are removed by this study's own solution of Komsa and Pasquarello's model, with a Gaussian charge and a fitted dipole between layers of calculated permittivity, lined up at the far atoms. As a check, HSE06 relaxed each state again in a cell of twice the area, without that search. A layer's band edges are calculated apart, in the same functional on a k-mesh, and lined up by the potential at its inner atoms. They are the bulk material's, and lack a thin layer's confinement, though a monolayer's are those of the lone sheet. A crystal's have r²SCAN's shift from spin–orbit coupling, which nothing else has, and a glass's lie in the tails of its bands. No energy has vibrations or temperature.", "known_errors": "Against 10 measured levels of dangling bonds at Si and SiC under SiO₂, HSE06 was 0.58 eV off on average (28% of the gap). That failed our check, as it did no better between like cases than predicting no change. On Si its +1/0 levels were on average 0.31 eV too low (28%), and its 0/−1 levels 0.13 eV too high (12%). On SiC those of a C adatom over a second-layer C, which may not be the measured centre, were 2.01 eV too high (62%). Against 46 measured levels of main-group defects in bulk crystals, placed in the middle of such stacks' channels, HSE06 gave a value for 43, and was 0.13 eV off on average (7% of the gap). That missed our marks, but beat predicting no change between like cases. Against 24 measured levels of transition metals placed likewise, HSE06 was 0.18 eV off on average (13% of the gap). That passed our check. Against 9 measured levels in insulators, which are less surely assigned, HSE06 gave a value for 7, and was 0.54 eV off on average (8% of the insulator's calculated gap), mostly too low. That missed our marks, but beat predicting no change between like cases. Against 36 measured valence offsets at insulators, HSE06 was 0.73 eV off on average (36% of their size), mostly too low. That missed our marks, but beat predicting no change between like cases. HSE06's isotropic hyperfine couplings were a median of 22% from 9 measured ones. That missed our marks, but beat predicting no change between like cases. This stack's HSE06 barrier for holes from amorphous Si₃N₄ into amorphous SiO₂, as a mean over its interfaces, is 0.28 eV (11%) under one laboratory's measurement. At the nitride's K centre (a dangling bond on Si with three N behind it), HSE06 had the neutral's spin on that Si, as measured, at 6 of 6 sites, and the measured negative U at 2 of 6 sites (with no value at 1). The mean of its two levels was 1.22 eV too low (27% of the gap). This is no independent check. A 4×4 k-mesh moved r²SCAN's formation energies of seven defects by up to 0.03 eV (about 1%) in a stack on Si that is 12 Å wide, and a Si vacancy's by 0.18 eV (about 5%) in one of 11 Å. The search for forms had one round unless the method says two, and it can miss a lower one, above all in a glass. After one round, a harder search put some charge over 0.1 eV lower in r²SCAN in 18 of 70 random defects, by 0.55 eV on average (19% of those formation energies) and up to 1.3. After two, a third round did so in 8 of 50 others, by 0.47 eV on average (23% of those formation energies) and up to 1.0. A state with fewer than two unpaired electrons had our DFT code's light search for lower electronic states, and its standard one lowered none of 180 such states. In 139 defects, VASP's r²SCAN levels on the same structures differed by 0.02 eV on average (0.8% of the first layer's HSE06 gap).", "notes": ["In HSE06 these atoms have left their sites in the clean stack, by up to 2.3 Å: in charge +2 and +1, N46. The energies and levels of such a charge include that rearrangement.", "In HSE06's charge −1 and −2 the added atom has displaced one of the stack's own, which leaves O208 as the interstitial. ", "In HSE06's charge +2 and +1 the added atom has pushed one of the stack's own over 2 Å away. The place given is the added atom's, and the trap may lie several Å from it.", "A level within about 1 eV of an edge of amorphous Si₃N₄ may be that of a carrier which the glass traps by itself, beside the defect.", "In charge −1 it lies 3.5 Å into the amorphous Si₃N₄ from interface 2, Si₃N₄ under SiO₂.", "In charge −2 it lies 3.2 Å into the amorphous Si₃N₄ from interface 2, Si₃N₄ under SiO₂.", "At a level outside the gap of amorphous Si₃N₄, one of the two charges would in time give its carrier to those bands. It stays at the defect here, since this thin cell's gap is wider or its own atoms hold it."], "conventions": "Edges, levels and orbitals count from each functional's own valence edge of amorphous Si₃N₄, where that layer comes nearest to the defect. A formation energy has the Fermi level there, and exchanges atoms with O₂ molecules. Atoms keep their numbers in the clean stack. The near atoms' places count from the defect's centre, with z across the layers. Each is at its periodic image nearest that, so a bond may cross the cell's edge. An IAO charge is an atom's charge in our DFT code's intrinsic atomic orbitals. A distortion includes any shift of whole layers against each other, which so small a cell can exaggerate.", "band_edges_eV": {"HSE06": {"amorphous Si₃N₄": {"valence": 0.0, "conduction": 4.44}, "amorphous SiO₂": {"valence": -2.33, "conduction": 5.14}}, "HISS": {"amorphous Si₃N₄": {"valence": 0.0, "conduction": 5.27}, "amorphous SiO₂": {"valence": -2.54, "conduction": 6.0}}, "TASK": {"amorphous Si₃N₄": {"valence": 0.0, "conduction": 4.51}, "amorphous SiO₂": {"valence": -2.29, "conduction": 6.21}}, "r²SCAN": {"amorphous Si₃N₄": {"valence": 0.0, "conduction": 3.55}, "amorphous SiO₂": {"valence": -2.11, "conduction": 4.26}}}, "lowest held charges as the Fermi level rises through the gap of amorphous Si₃N₄": {"HSE06": ["+1", "0", "−2"], "HISS": ["+2", "+1", "0", "−2"], "TASK": ["0", "−1", "−2"], "r²SCAN": ["0", "−2"]}, "charge_transition_levels": [{"charges": "+2/+1", "eV": {"HSE06": -0.12, "HISS": 0.15, "TASK": -0.64, "r²SCAN": -0.65}, "against amorphous Si₃N₄": {"under the valence edge": ["HSE06", "TASK", "r²SCAN"], "in the gap": ["HISS"]}, "in_HSE06": {"both_charges_can_be_the_lowest": true, "mass_weighted_distortion_angstrom_root_u": 1.8, "from the edges of amorphous Si₃N₄, eV": {"over_valence": -0.12, "under_conduction": 4.56}, "from the edges of amorphous SiO₂, eV": {"over_valence": 2.21, "under_conduction": 5.26}, "at the fixed atoms of charge +2": {"vertical_level_eV": 1.12, "relaxation_energy_eV": 1.24}, "eV in a cell of twice the area": -0.16}}, {"charges": "+1/0", "eV": {"HSE06": 0.27, "HISS": 0.75, "TASK": -0.26, "r²SCAN": -0.33}, "against amorphous Si₃N₄": {"in the gap": ["HSE06", "HISS"], "under the valence edge": ["TASK", "r²SCAN"]}, "in_HSE06": {"both_charges_can_be_the_lowest": true, "mass_weighted_distortion_angstrom_root_u": 13.0, "note": "The two charges differ in their bonds, so the distortion and any relaxation energy include that rebonding, which may have a barrier.", "from the edges of amorphous Si₃N₄, eV": {"over_valence": 0.27, "under_conduction": 4.17}, "from the edges of amorphous SiO₂, eV": {"over_valence": 2.6, "under_conduction": 4.87}, "at the fixed atoms of charge +1": {"vertical_level_eV": 2.81, "relaxation_energy_eV": 2.53}, "eV in a cell of twice the area": 0.29}}, {"charges": "0/−1", "eV": {"HSE06": 2.35, "HISS": 3.22, "TASK": 1.18, "r²SCAN": 1.32}, "against amorphous Si₃N₄": {"in the gap": ["HSE06", "HISS", "TASK", "r²SCAN"]}, "in_HSE06": {"both_charges_can_be_the_lowest": false, "mass_weighted_distortion_angstrom_root_u": 17.0, "note": "The two charges differ in their bonds, so the distortion and any relaxation energy include that rebonding, which may have a barrier.", "from the edges of amorphous Si₃N₄, eV": {"over_valence": 2.35, "under_conduction": 2.1}, "from the edges of amorphous SiO₂, eV": {"over_valence": 4.68, "under_conduction": 2.79}, "eV in a cell of twice the area": 2.32}}, {"charges": "0/−2", "eV": {"HSE06": 2.0, "HISS": 2.59, "TASK": 1.21, "r²SCAN": 1.27}, "against amorphous Si₃N₄": {"in the gap": ["HSE06", "HISS", "TASK", "r²SCAN"]}, "in_HSE06": {"both_charges_can_be_the_lowest": true, "mass_weighted_distortion_angstrom_root_u": 16.2, "note": "The two charges differ in their bonds, so the distortion and any relaxation energy include that rebonding, which may have a barrier.", "from the edges of amorphous Si₃N₄, eV": {"over_valence": 2.0, "under_conduction": 2.45}, "from the edges of amorphous SiO₂, eV": {"over_valence": 4.33, "under_conduction": 3.14}, "eV in a cell of twice the area": 2.0}}, {"charges": "−1/−2", "eV": {"HSE06": 1.65, "HISS": 1.95, "TASK": 1.25, "r²SCAN": 1.23}, "against amorphous Si₃N₄": {"in the gap": ["HSE06", "HISS", "TASK", "r²SCAN"]}, "in_HSE06": {"both_charges_can_be_the_lowest": false, "mass_weighted_distortion_angstrom_root_u": 3.0, "note": "The two charges differ in their bonds, so the distortion and any relaxation energy include that rebonding, which may have a barrier.", "from the edges of amorphous Si₃N₄, eV": {"over_valence": 1.65, "under_conduction": 2.8}, "from the edges of amorphous SiO₂, eV": {"over_valence": 3.98, "under_conduction": 3.49}, "at the fixed atoms of charge −1": {"vertical_level_eV": 2.95, "relaxation_energy_eV": 1.31}, "at the fixed atoms of charge −2": {"vertical_level_eV": 0.58, "relaxation_energy_eV": 1.06}, "eV in a cell of twice the area": 1.67}}], "U = E(q+1) + E(q−1) − 2E(q), in eV, by q": {"+1": {"HSE06": 0.39, "HISS": 0.6, "TASK": 0.37, "r²SCAN": 0.33}, "0": {"HSE06": 2.07, "HISS": 2.47, "TASK": 1.44, "r²SCAN": 1.65}, "−1": {"HSE06": -0.7, "HISS": -1.27, "TASK": 0.08, "r²SCAN": -0.09}}, "charge_states": [{"charge": "+2", "formation_energy_eV": {"HSE06": -0.26, "HISS": -1.18, "r²SCAN": 0.83}, "in_HSE06": {"net_spin_moment_mu_B": 0, "atoms": [{"atom": "O265", "bonds_angstrom": {"Si107": 1.723, "Si143": 1.784, "Si123": 1.877}, "bond_angles_degrees": [85.6, 108.6, 110.6], "iao_charge": -0.81}, {"atom": "N14", "bonds_angstrom": {"N46": 1.242, "Si171": 1.843, "Si186": 1.875}, "bond_angles_degrees": [74.4, 119.8, 159.8], "iao_charge": -0.32, "iao_charge_in_the_clean_stack": -1.07}, {"atom": "Si143", "bonds_angstrom": {"N6": 1.647, "N9": 1.703, "N46": 1.772, "O265": 1.784}, "bond_angles_degrees": [87.3, 90.2, 93.5, 121.4, 125.7, 127.7], "iao_charge": 1.53, "iao_charge_in_the_clean_stack": 1.46}, {"atom": "N46", "bonds_angstrom": {"N14": 1.242, "Si143": 1.772, "Si171": 1.927}, "bond_angles_degrees": [67.2, 137.2, 143.6], "iao_charge": -0.35, "iao_charge_in_the_clean_stack": -1.11}, {"atom": "Si107", "bonds_angstrom": {"O205": 1.609, "N47": 1.684, "N18": 1.705, "O265": 1.723}, "bond_angles_degrees": [104.7, 105.3, 105.8, 111.7, 113.9, 114.7], "iao_charge": 1.64, "iao_charge_in_the_clean_stack": 1.56}, {"atom": "Si123", "bonds_angstrom": {"O256": 1.569, "N12": 1.642, "N9": 1.738, "O265": 1.877}, "bond_angles_degrees": [83.5, 106.8, 111.8, 115.1, 117.6, 119.1], "iao_charge": 1.67, "iao_charge_in_the_clean_stack": 1.58}], "new_bonds_angstrom": {"N14–N46": 1.24, "N46–Si171": 1.93, "Si107–O265": 1.72, "Si123–O265": 1.88, "Si143–O265": 1.78}, "broken_bonds_angstrom": {"N14–Si143": 2.81, "N46–Si107": 4.13, "N46–Si123": 2.65}, "largest_move_of_a_host_atom_angstrom": {"within 5 Å": 2.33, "beyond": 0.39}, "localised_orbitals": [{"eV": 0.48, "spin": "both", "filling": 0.0, "share_on_the_near_atoms": 0.49, "largest_shares": {"N46": 0.39, "N14": 0.38}}], "included_correction_for_periodic_images_eV": 0.47, "near_atoms_angstrom": {"O265": [0.4, -0.75, -0.51], "Si143": [0.21, -0.97, 1.25], "N46": [0.86, 0.65, 1.53], "O208": [-0.68, 2.05, 0.17], "Si123": [2.24, -0.83, -0.18], "Si107": [-0.14, -2.18, -1.3], "Si101": [-2.1, 1.58, -0.46], "N71": [-2.57, 0.42, 0.69], "N9": [1.75, -1.7, 1.24], "N6": [-1.07, -1.68, 2.0], "O263": [-1.78, 1.37, -2.01], "N14": [1.19, 1.35, 2.5], "N12": [3.03, 0.58, 0.1], "N47": [-1.65, -2.53, -0.65], "Si171": [2.35, 1.82, 1.14], "Si112": [0.19, 3.4, -0.17], "O205": [-0.14, -2.01, -2.9], "Si140": [-2.14, -2.65, 1.02], "O256": [2.88, -1.62, -1.37], "N18": [0.88, -3.43, -0.73], "Si186": [0.03, 1.52, 3.96]}}, "change of HSE06's formation energy in a cell of twice the area, eV": 0.03, "higher_forms_without_the_electronic_search": {"r²SCAN": [{"eV_higher": 0.38, "net_spin_moment_mu_B": 0, "new_bonds_angstrom": {"N46–N47": 1.46, "N46–N71": 1.59, "N46–Si101": 2.05, "Si107–O265": 1.64, "Si123–O265": 1.64}, "broken_bonds_angstrom": {"N46–Si107": 2.58, "N46–Si123": 3.41, "N47–Si179": 3.6}}, {"eV_higher": 0.95, "net_spin_moment_mu_B": 0, "new_bonds_angstrom": {"N46–O265": 1.36, "Si107–O265": 1.67}, "broken_bonds_angstrom": {"N46–Si107": 2.51}}]}}, {"charge": "+1", "formation_energy_eV": {"HSE06": -0.38, "HISS": -1.03, "r²SCAN": 0.17}, "in_HSE06": {"net_spin_moment_mu_B": 1, "atoms": [{"atom": "O265", "bonds_angstrom": {"Si107": 1.7, "Si143": 1.816, "Si123": 1.852}, "bond_angles_degrees": [83.6, 110.3, 112.0], "iao_charge": -0.81}, {"atom": "N46", "bonds_angstrom": {"N14": 1.348, "Si143": 1.696, "Si171": 1.88}, "bond_angles_degrees": [63.7, 127.6, 140.5], "iao_charge": -0.57, "iao_charge_in_the_clean_stack": -1.11}, {"atom": "N14", "bonds_angstrom": {"N46": 1.348, "Si171": 1.763, "Si186": 1.772}, "bond_angles_degrees": [73.0, 115.9, 154.4], "iao_charge": -0.57, "iao_charge_in_the_clean_stack": -1.07}, {"atom": "Si143", "bonds_angstrom": {"N6": 1.663, "N46": 1.696, "N9": 1.707, "O265": 1.816}, "bond_angles_degrees": [86.6, 90.0, 101.2, 119.0, 122.9, 127.2], "iao_charge": 1.53, "iao_charge_in_the_clean_stack": 1.46}, {"atom": "Si107", "bonds_angstrom": {"O205": 1.617, "N47": 1.686, "O265": 1.7, "N18": 1.705}, "bond_angles_degrees": [104.6, 106.3, 106.5, 111.5, 113.0, 114.2], "iao_charge": 1.65, "iao_charge_in_the_clean_stack": 1.56}, {"atom": "Si123", "bonds_angstrom": {"O256": 1.577, "N12": 1.636, "N9": 1.735, "O265": 1.852}, "bond_angles_degrees": [84.7, 105.4, 111.7, 116.1, 118.0, 118.1], "iao_charge": 1.66, "iao_charge_in_the_clean_stack": 1.58}], "new_bonds_angstrom": {"N14–N46": 1.35, "N46–Si171": 1.88, "Si107–O265": 1.7, "Si123–O265": 1.85, "Si143–O265": 1.82}, "broken_bonds_angstrom": {"N14–Si143": 2.73, "N46–Si107": 4.07, "N46–Si123": 2.66}, "largest_move_of_a_host_atom_angstrom": {"within 5 Å": 2.26, "beyond": 0.27}, "hirshfeld_spins": {"N46": 0.42, "N14": 0.37}, "hyperfine_couplings_MHz": [{"atom": "N46", "isotope": "N-14", "isotropic": 38.9, "principal_values": [12.4, 13.3, 90.8]}, {"atom": "N14", "isotope": "N-14", "isotropic": 19.5, "principal_values": [-4.0, -3.4, 65.9]}, {"atom": "Si143", "isotope": "Si-29", "isotropic": -4.6, "principal_values": [-15.2, -0.2, 1.7]}, {"atom": "N9", "isotope": "N-14", "isotropic": 7.4, "principal_values": [5.9, 6.0, 10.3]}], "localised_orbitals": [{"eV": -0.75, "spin": "up", "filling": 1.0, "share_on_the_near_atoms": 0.33, "largest_shares": {"N14": 0.26, "N46": 0.25, "N58": 0.06, "N35": 0.04}}, {"eV": 2.25, "spin": "down", "filling": 0.0, "share_on_the_near_atoms": 0.52, "largest_shares": {"N46": 0.39, "N14": 0.35}}], "included_correction_for_periodic_images_eV": 0.13, "near_atoms_angstrom": {"O265": [0.43, -0.78, -0.53], "Si143": [0.26, -0.94, 1.27], "N46": [0.76, 0.67, 1.46], "O208": [-0.76, 2.12, 0.13], "Si123": [2.24, -0.85, -0.15], "Si107": [-0.12, -2.2, -1.29], "Si101": [-2.15, 1.58, -0.48], "N71": [-2.59, 0.43, 0.69], "N9": [1.75, -1.76, 1.25], "N6": [-1.05, -1.67, 2.0], "O263": [-1.82, 1.34, -2.03], "N12": [3.02, 0.56, 0.13], "N47": [-1.64, -2.53, -0.65], "Si171": [2.28, 1.75, 1.21], "N14": [1.27, 1.25, 2.56], "Si112": [0.19, 3.4, -0.16], "Si140": [-2.11, -2.63, 1.03], "O205": [-0.13, -2.03, -2.9], "O256": [2.89, -1.64, -1.36], "N18": [0.87, -3.46, -0.73], "Si186": [0.13, 1.52, 3.89]}}, "change of HSE06's formation energy in a cell of twice the area, eV": -0.02, "higher_forms_without_the_electronic_search": {"r²SCAN": [{"eV_higher": 0.96, "net_spin_moment_mu_B": 1, "new_bonds_angstrom": {"N46–O265": 1.34, "Si107–O265": 1.67}, "broken_bonds_angstrom": {"N46–Si107": 2.54}}]}}, {"charge": "0", "formation_energy_eV": {"HSE06": -0.11, "HISS": -0.29, "r²SCAN": -0.15}, "in_HSE06": {"net_spin_moment_mu_B": 0, "atoms": [{"atom": "O265", "bonds_angstrom": {"N46": 1.443, "Si143": 1.678}, "bond_angles_degrees": [115.7], "iao_charge": -0.58}, {"atom": "N46", "bonds_angstrom": {"O265": 1.443, "Si107": 1.72, "Si123": 1.726}, "bond_angles_degrees": [98.2, 106.8, 109.7], "iao_charge": -0.66, "iao_charge_in_the_clean_stack": -1.11}, {"atom": "Si143", "bonds_angstrom": {"O265": 1.678, "N9": 1.705, "N6": 1.727, "N14": 1.775}, "bond_angles_degrees": [100.3, 101.0, 106.8, 109.3, 111.3, 124.7], "iao_charge": 1.53, "iao_charge_in_the_clean_stack": 1.46}], "new_bonds_angstrom": {"N46–O265": 1.44, "Si143–O265": 1.68}, "broken_bonds_angstrom": {"N46–Si143": 2.65}, "largest_move_of_a_host_atom_angstrom": {"within 5 Å": 0.77, "beyond": 0.22}, "included_correction_for_periodic_images_eV": 0.0, "near_atoms_angstrom": {"O265": [0.0, 0.0, 0.0], "N46": [0.69, -0.58, -1.13], "Si143": [0.43, -0.6, 1.51], "Si123": [2.24, -0.78, -0.39], "O208": [-0.85, 2.28, 0.3], "Si107": [-0.02, -2.12, -1.41], "N9": [1.73, -1.62, 1.07], "N14": [1.06, 0.86, 2.29], "N6": [-0.92, -1.52, 2.08], "Si101": [-2.16, 1.64, -0.38], "N71": [-2.67, 0.52, 0.77], "N47": [-1.54, -2.43, -0.68], "O263": [-1.78, 1.42, -1.92], "N12": [2.94, 0.61, 0.17], "Si171": [2.21, 1.73, 1.29], "Si140": [-1.95, -2.48, 1.05], "Si112": [0.17, 3.46, -0.11]}}, "change of HSE06's formation energy in a cell of twice the area, eV": 0.0, "higher_forms_without_the_electronic_search": {"r²SCAN": [{"eV_higher": 0.31, "net_spin_moment_mu_B": 0, "new_bonds_angstrom": {"N46–O265": 1.48, "Si123–O265": 1.66}, "broken_bonds_angstrom": {"N46–Si123": 2.53}}, {"eV_higher": 0.6, "net_spin_moment_mu_B": 0, "new_bonds_angstrom": {"N46–N47": 1.49, "Si107–O265": 1.61, "Si123–O265": 1.62}, "broken_bonds_angstrom": {"N46–Si123": 3.22, "N47–Si107": 2.49}}, {"eV_higher": 0.63, "net_spin_moment_mu_B": 0, "new_bonds_angstrom": {"N17–O208": 1.51, "Si101–O265": 1.62, "Si112–O265": 1.63, "Si171–O208": 1.66}, "broken_bonds_angstrom": {"N17–Si171": 2.48, "Si101–O208": 4.37}}, {"eV_higher": 0.82, "net_spin_moment_mu_B": 0, "new_bonds_angstrom": {"N46–O265": 1.46, "Si107–O265": 1.72}}, {"eV_higher": 0.96, "net_spin_moment_mu_B": 0, "new_bonds_angstrom": {"N14–N46": 1.6, "N46–Si171": 1.79, "Si107–O265": 1.68, "Si123–O265": 1.8, "Si143–O265": 1.94}, "broken_bonds_angstrom": {"N14–Si143": 2.45, "N46–Si107": 4.13, "N46–Si123": 2.87}}, {"eV_higher": 1.07, "net_spin_moment_mu_B": 0, "new_bonds_angstrom": {"N46–O265": 1.49, "Si101–O265": 1.75, "Si137–O260": 1.89, "Si143–O265": 1.78}, "broken_bonds_angstrom": {"N46–Si143": 2.76, "Si101–O260": 2.77}}]}}, {"charge": "−1", "formation_energy_eV": {"HSE06": 2.24, "HISS": 2.93, "r²SCAN": 1.17}, "in_HSE06": {"net_spin_moment_mu_B": 1, "atoms": [{"atom": "O265", "bonds_angstrom": {"Si101": 1.617, "Si112": 1.634}, "bond_angles_degrees": [133.2], "iao_charge": -0.9}, {"atom": "O208", "bonds_angstrom": {"Si182": 1.772, "Si171": 1.793}, "bond_angles_degrees": [140.3], "iao_charge": -0.69, "iao_charge_in_the_clean_stack": -0.91}, {"atom": "Si101", "bonds_angstrom": {"O263": 1.614, "O265": 1.617, "O260": 1.662, "N71": 1.703}, "bond_angles_degrees": [97.7, 99.8, 101.2, 104.3, 128.0, 129.4], "iao_charge": 1.71, "iao_charge_in_the_clean_stack": 1.71}, {"atom": "Si112", "bonds_angstrom": {"O192": 1.602, "O265": 1.634, "N41": 1.703, "N17": 1.705}, "bond_angles_degrees": [98.3, 107.9, 108.1, 109.0, 111.3, 121.3], "iao_charge": 1.65, "iao_charge_in_the_clean_stack": 1.66}], "new_bonds_angstrom": {"Si101–O265": 1.62, "Si112–O265": 1.63, "Si171–O208": 1.79, "Si182–O208": 1.77}, "broken_bonds_angstrom": {"Si101–O208": 4.4, "Si112–O208": 2.5}, "largest_move_of_a_host_atom_angstrom": {"within 5 Å": 2.84, "beyond": 0.17}, "hirshfeld_spins": {"O208": 0.45, "N58": 0.24, "N17": 0.2}, "hyperfine_couplings_MHz": [{"atom": "O208", "isotope": "O-17", "isotropic": -37.0, "principal_values": [-213.5, 50.4, 52.0]}, {"atom": "N58", "isotope": "N-14", "isotropic": 15.2, "principal_values": [-0.1, 0.2, 45.6]}, {"atom": "N17", "isotope": "N-14", "isotropic": 10.3, "principal_values": [-2.6, -2.3, 35.9]}, {"atom": "Si178", "isotope": "Si-29", "isotropic": 10.4, "principal_values": [9.5, 10.1, 11.7]}], "localised_orbitals": [{"eV": 2.52, "spin": "down", "filling": 0.0, "share_on_the_near_atoms": 0.66, "largest_shares": {"O208": 0.42, "N58": 0.24, "N17": 0.2}}], "included_correction_for_periodic_images_eV": 0.12, "near_atoms_angstrom": {"N46": [0.4, -0.58, -0.33], "Si143": [0.39, -0.72, 1.48], "Si123": [2.14, -0.76, -0.11], "O265": [-0.76, 2.14, 0.07], "Si107": [-0.14, -1.97, -1.14], "N14": [0.89, 0.79, 2.26], "N6": [-0.99, -1.58, 2.06], "Si101": [-2.22, 1.65, -0.42], "N71": [-2.68, 0.48, 0.74], "N9": [1.83, -1.68, 1.37], "N12": [2.82, 0.68, 0.3], "N47": [-1.69, -2.43, -0.6], "Si171": [2.01, 1.94, 1.38], "O263": [-1.98, 1.48, -2.0], "Si140": [-2.07, -2.54, 1.1], "Si112": [0.15, 3.45, -0.27], "N17": [1.8, 3.06, -0.05], "O208": [1.03, 3.28, 2.06], "O192": [-0.06, 3.82, -1.82], "Si182": [-0.66, 3.74, 2.29], "O260": [-3.62, 2.54, -0.49], "N41": [-0.64, 4.57, 0.74]}}, "change of HSE06's formation energy in a cell of twice the area, eV": -0.03, "higher_forms_without_the_electronic_search": {"r²SCAN": [{"eV_higher": 0.59, "net_spin_moment_mu_B": 1, "new_bonds_angstrom": {"Si101–O265": 1.63, "Si137–O260": 1.86, "Si143–O265": 1.64}, "broken_bonds_angstrom": {"N46–Si143": 3.18, "Si101–O260": 2.89}}, {"eV_higher": 0.82, "net_spin_moment_mu_B": 1, "new_bonds_angstrom": {"Si107–O265": 1.8, "Si143–O265": 1.63}, "broken_bonds_angstrom": {"N46–Si143": 3.22}}, {"eV_higher": 0.92, "net_spin_moment_mu_B": 1, "new_bonds_angstrom": {"Si101–O265": 1.81, "Si143–O265": 1.63}, "broken_bonds_angstrom": {"N46–Si143": 3.07}}]}}, {"charge": "−2", "formation_energy_eV": {"HSE06": 3.89, "HISS": 4.89, "r²SCAN": 2.39}, "in_HSE06": {"net_spin_moment_mu_B": 0, "atoms": [{"atom": "O265", "bonds_angstrom": {"Si101": 1.59, "Si112": 1.666}, "bond_angles_degrees": [139.3], "iao_charge": -0.91}, {"atom": "Si101", "bonds_angstrom": {"O265": 1.59, "O263": 1.62, "O260": 1.669, "N71": 1.71}, "bond_angles_degrees": [97.3, 99.2, 103.2, 104.3, 128.0, 128.1], "iao_charge": 1.71, "iao_charge_in_the_clean_stack": 1.71}, {"atom": "O208", "bonds_angstrom": {"Si182": 1.703, "Si171": 1.751, "Si112": 1.925}, "bond_angles_degrees": [91.7, 93.5, 157.6], "iao_charge": -0.89, "iao_charge_in_the_clean_stack": -0.91}], "new_bonds_angstrom": {"Si101–O265": 1.59, "Si112–O265": 1.67, "Si171–O208": 1.75, "Si182–O208": 1.7}, "broken_bonds_angstrom": {"Si101–O208": 3.98}, "largest_move_of_a_host_atom_angstrom": {"within 5 Å": 2.43, "beyond": 0.23}, "included_correction_for_periodic_images_eV": 0.5, "near_atoms_angstrom": {"N46": [0.41, -0.6, -0.3], "Si143": [0.4, -0.73, 1.51], "O265": [-0.77, 2.13, 0.08], "Si123": [2.14, -0.79, -0.09], "Si107": [-0.14, -1.98, -1.12], "N14": [0.93, 0.75, 2.3], "Si101": [-2.2, 1.64, -0.42], "N6": [-0.99, -1.59, 2.07], "N71": [-2.68, 0.48, 0.74], "N9": [1.83, -1.72, 1.38], "N12": [2.84, 0.62, 0.32], "N47": [-1.69, -2.43, -0.58], "Si171": [2.0, 1.94, 1.29], "O263": [-1.99, 1.43, -2.01], "Si112": [0.25, 3.44, -0.08], "Si140": [-2.08, -2.54, 1.11], "O208": [0.79, 3.13, 1.74], "O260": [-3.61, 2.53, -0.5], "Si182": [-0.69, 3.73, 2.33]}}, "change of HSE06's formation energy in a cell of twice the area, eV": 0.0, "higher_forms_without_the_electronic_search": {"r²SCAN": [{"eV_higher": 0.32, "net_spin_moment_mu_B": 0, "new_bonds_angstrom": {"Si101–O265": 1.71, "Si112–O265": 1.67, "Si137–O208": 1.7}}, {"eV_higher": 1.49, "net_spin_moment_mu_B": 0, "new_bonds_angstrom": {"Si101–O265": 1.59, "Si137–O260": 1.85, "Si143–O265": 1.6}, "broken_bonds_angstrom": {"N46–Si143": 3.3, "Si101–O260": 2.93}}]}}], "to_add_to_HSE06's_formation_energies_eV": {"with O from amorphous SiO₂ that is in equilibrium with the element Si": 4.29}, "agreement_of_the_functionals": {"formation_energies_of_one_sign": "3 of 5"}, "run_times": ["r²SCAN relaxation in our DFT code, 27 runs (264 to 265 atoms): 37 to 1,599 s each on 16 vCPUs (AMD EPYC, Intel Xeon, Intel Xeon Platinum 8124M, Intel Xeon Platinum 8488C).", "search of the defect's forms with the learned potential PET-MAD, 2 runs (265 atoms): 447 to 506 s each on 16 vCPUs (AMD EPYC).", "r²SCAN single point with a search for lower states in our DFT code, 6 runs (264 to 265 atoms): 89 to 382 s each on 16 vCPUs (AMD EPYC, Intel Xeon, Intel Xeon 6975P-C).", "r²SCAN rough single points on the proposed forms in our DFT code, 5 runs (265 atoms): 71 to 126 s each on 16 vCPUs (Intel Xeon, Intel Xeon 6975P-C).", "relaxations with a learned potential, and not DFT, 10 runs (265 atoms): 9 to 22 s each on one shared H100.", "r²SCAN relaxation in our DFT code, 11 runs (264 to 265 atoms): 11 to 14 s each on one H100.", "r²SCAN single point with a search for lower states in our DFT code, 4 runs (265 atoms): 11 to 15 s each on one H100.", "HSE06 relaxation in our DFT code (264 atoms): 22 s on one H200.", "HSE06 single point with a search for lower states in our DFT code (264 atoms): 29 s on one H200.", "HSE06 relaxation in our DFT code, 11 runs (265 to 529 atoms): 15 to 74 s each on one H100.", "HSE06 single point with a search for lower states in our DFT code, 9 runs (265 atoms): 28 to 41 s each on one H100.", "HISS single point with a search for lower states in our DFT code, 5 runs (265 atoms): 42 to 53 s each on one H100.", "HISS single point with a search for lower states in our DFT code (264 atoms): 62 s on one H200.", "TASK single point with a search for lower states in our DFT code, 5 runs (265 atoms): 10 to 16 s each on one H100.", "TASK single point with a search for lower states in our DFT code (264 atoms): 92 s on 16 vCPUs (AMD EPYC).", "HSE06 relaxation in our DFT code (528 atoms): 490 s on 60 vCPUs (Intel Xeon)."]}